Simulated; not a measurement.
{"formula": "ZrSiO4", "space_group": "I4_1/amd", "property": "relaxed structure and ground state", "method": {"name": "rVV10", "program": "VASP 6.6.1", "in_general": "The crystal is relaxed with density functional theory in VASP, a plane-wave PAW code, using rVV10, a nonlocal van der Waals functional, with spin. DFT starts from a learned potential's guess (PET-MAD or PET-OMat) where that lies near the starting structure, and from the starting structure too where the guess goes far. A few collinear magnetic orders are tried wherever a moment survives, and the relaxation keeps the starting symmetry unless such an order lowers it. All this is at 0 K, for perfectly ordered crystals, without zero-point energy, spin–orbit coupling or a Hubbard U. VASP gives the energies, forces and stresses, and our own optimiser moves the atoms and the cell, with the stress corrected for the finite cutoff."}, "structure": {"origin_choice": 2, "cell": {"a": 6.68, "c": 6.067}, "sites": [["Zr", "4a", 0, 0.75, 0.125], ["Si", "4b", 0, 0.25, 0.375], ["O", "16h", 0, 0.0658, 0.1956]], "relaxed_in": "rVV10", "starting_structure": "a measured one from the Crystallography Open Database", "before_relaxation": {"space_group": "I4_1/amd", "origin_choice": 2, "cell": {"a": 6.614, "c": 5.985}, "sites": [["Zr", "4a", 0, 0.75, 0.125], ["Si", "4b", 0, 0.25, 0.375], ["O", "16h", 0, 0.0658, 0.1954]]}}, "values": {"volume_Å3_per_atom": 11.28, "density_g_per_cm3": 4.5, "formation_energy_eV_per_atom": -3.304, "band_gap_eV": 4.55, "least_direct_gap_eV": 4.77, "magnetic_order": "none"}, "measured": ["Measured at an unlisted temperature: a = 6.604 Å and c = 5.978 Å (Kolesov et al., European Journal of Mineralogy, 2001; COD 9005518). The relaxed volume is 3.8% larger. In the measured cell, the relaxed fractional coordinates put every atom within 0.01 Å of its measured place.", "The calculation began from the structure of COD 9002555 (Finch et al., American Mineralogist 86, 681, 2001)."], "notes_on_the_results": {"notes": ["Relaxed ZrSiO₄: space group I4_1/amd, 12 atoms in the primitive cell, 11.28 Å³ per atom, 4.50 g/cm³", "Neighbours: Zr has 8 O (4 at 2.15 and 4 at 2.30 Å). Si has 4 O at 1.64 Å [SiO₄ tetrahedron, angles 97 to 116°]. O has 1 Si at 1.64 Å and 2 Zr at 2.15 and 2.30 Å. The shortest Zr–Si distance is 3.03 Å, Zr–Zr 3.67 Å and Si–Si 3.67 Å.", "Formation energy: −3.304 eV per atom, from hcp Zr (space group P6_3/mmc), Si (space group Fd-3m) and O₂ molecules.", "Magnetism: no moments survive from a start with parallel spins.", "Band gap (rVV10): 4.55 eV, indirect, from Γ to a point near k = (0.44, 0.39, 0.5). The least direct gap is 4.77 eV, at Γ. Here k is in the reciprocal axes of the conventional cell."]}, "run_times": {"this_calculation": ["VASP, rVV10 single point, 2 runs (12 atoms): 48 s (32 k-points, spin-polarised, light settings) and 2.4 min (192 k-points) on 16 vCPUs (Intel Xeon).", "The learned potential PET-OMat, finite-difference Hessian to precondition DFT's relaxation (12 atoms): 10 s on 4 vCPUs (AMD EPYC).", "VASP, rVV10 relaxation (12 atoms, 32 k-points, 3 steps): 67 s on 16 vCPUs (Intel Xeon).", "VASP, rVV10 single point with band energies (12 atoms, 4×4×4 k-mesh, bands at 72 k-points): 83 s on 16 vCPUs (AMD EPYC).", "Together these used 91 vCPU-minutes."]}}